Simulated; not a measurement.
{"formula": "ScMoRh6", "space_group": "P4/mmm", "property": "relaxed structure and formation energy", "method": {"name": "r²SCAN", "program": "dft", "known_error": "On alloys and other crystals with few anions or none in our tests, it missed measured formation enthalpies by 0.05 eV per atom and volumes by 1.5% on average. Its competing phases and elements may have used any of our builds. Put on one zero, their energies agreed within 0.13 meV per atom in nine of ten, but about one magnetic run in fifty ended in another state."}, "notes": ["A learned potential took the relaxation's first steps, and DFT finished it. No distortion of lower symmetry was looked for, except any that an order of spins or orbitals brings, so the crystal may be unstable against one.", "The hull is built from a list of measured and predicted phases of these elements, in the same method. Most of those were relaxed by a learned potential and then loosely by DFT, which in a few left the potential's cell as it was.", "In our tests the cohesive energies of 22 transition metals missed by 0.4 eV per atom on average, and a compound carries its elements' errors in proportion.", "The states at the Fermi level are averaged over about 0.1 eV.", "A label such as Rh1 counts that element's sites, in the structure's order.", "The formation energy is relative to hcp Sc (ferromagnetic in r²SCAN, unlike the real metal; the moments lower that metal by about 40 meV per Sc atom), bcc Mo and fcc Rh.", "Our list of phases has no other structure of this formula, so none was compared."], "structure": {"cell": {"a": 5.461, "c": 3.852}, "sites": [["Sc", "1a", 0, 0, 0], ["Mo", "1c", 0.5, 0.5, 0], ["Rh", "2f", 0, 0.5, 0], ["Rh", "4k", 0.2574, 0.2574, 0.5]], "relaxed_in": "r²SCAN", "before_relaxation": {"source": "a calculated one from the Alexandria database", "space_group": "P4/mmm", "cell": {"a": 5.518, "c": 3.879}, "sites": [["Sc", "1a", 0, 0, 0], ["Mo", "1c", 0.5, 0.5, 0], ["Rh", "2f", 0, 0.5, 0], ["Rh", "4k", 0.2574, 0.2574, 0.5]]}}, "values": {"formation_energy_eV_per_atom": -0.482, "energy_above_hull_meV_per_atom": 0, "cohesive_energy_eV_per_atom": 5.77, "band_gap_eV": 0.0, "states_at_fermi_level_per_eV_per_atom": 0.55, "unenhanced_sommerfeld_coefficient_mJ_per_K2_per_mol_of_atoms": 1.3, "density_g_per_cm3": 10.96, "volume_Å3_per_atom": 14.36, "magnetic_order": "none", "dimensions_of_bonding": 3, "is_polar": false, "nearest_neighbours_Å": {"Rh–Rh": 2.65, "Mo–Rh": 2.69, "Sc–Rh": 2.73}, "neighbours": {"Sc": "12 Rh (4 at 2.73 and 8 at 2.77 Å) [cuboctahedron]", "Mo": "12 Rh (8 at 2.69 and 4 at 2.73 Å) [cuboctahedron]", "Rh1": "8 Rh at 2.73 Å, 2 Sc at 2.73 Å and 2 Mo at 2.73 Å [cuboctahedron]", "Rh2": "8 Rh (2 at 2.65, 4 at 2.73 and 2 at 2.81 Å), 2 Mo at 2.69 Å and 2 Sc at 2.77 Å [cuboctahedron]"}, "shortest_distances_of_other_pairs_Å": {"Sc–Sc": 3.85, "Mo–Mo": 3.85, "Sc–Mo": 3.86}, "lowest_mixture_of_other_formulas": [{"formula": "MoRh3", "space_group": "P6_3/mmc", "share_of_atoms": 0.5, "formation_energy_eV_per_atom": -0.262, "structure_is_from": "the Materials Project"}, {"formula": "ScRh3", "space_group": "Pm-3m", "share_of_atoms": 0.5, "formation_energy_eV_per_atom": -0.646, "structure_is_from": "the Materials Project"}], "energy_above_that_mixture_meV_per_atom": -28}, "notes_on_the_results": {"notes": ["The relaxed crystal is itself among the listed phases, one from Alexandria.", "No lower state came from starting with parallel spins."]}, "run_times": {"relaxation_and_ground_state": ["The learned potential PET-MAD, first guess at the structure, which DFT may not use (8 atoms): 9 s on 4 vCPUs (Intel Xeon).", "r²SCAN single point, 5 runs (8 atoms): from 8 s (300 k-points, light settings) to 15 s (300 k-points, spin-polarised, light settings) on 4 vCPUs (AMD EPYC), summing to 60 s.", "r²SCAN relaxation (8 atoms, 320 k-points, 5 steps): 12 s on 4 vCPUs (AMD EPYC).", "r²SCAN relaxation (8 atoms, 784 k-points, 4 steps): 8 s on 16 vCPUs (AMD EPYC).", "r²SCAN single point with band energies (8 atoms, 350 k-points, bands at 194 k-points): 19 s on 4 vCPUs (AMD EPYC).", "Together these used 8.8 vCPU-minutes."]}}